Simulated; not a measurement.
{"formula": "CdS0.25Se0.75", "space_group": "P6_3mc", "property": "random alloy", "of": {"alloy": "CdS1-xSex", "x": 0.75}, "method": {"name": "r²SCAN+rVV10 on a special quasirandom cell of 88 atoms, at 0 K and without the entropy of mixing; the gap is HSE06's without spin–orbit coupling, self-consistent on one k-point, plus what a dense mesh adds in the end members, and with degenerate band edges averaged", "program": "The DFT code, and icet 4.0 for the arrangement", "known_error": "In our tests on 14 alloys of tetrahedral semiconductors, the gap (with spin–orbit coupling, where that was calculated) was on average 0.2 eV narrower than the measured one (mostly at low temperature); outside the nitrides the bowing was on average 0.1 eV off, and usually too small; and six alloys' interaction parameters lay on average 0.03 eV from those fitted to phase diagrams, usually above."}, "notes": ["The distances are means over each shared site's 4 nearest atoms.", "The formation energy is relative to hcp Cd, trigonal Se and orthorhombic S₈."], "caution": "Some of these results are doubtful; see the notes after them.", "structure": {"cell": {"a": 4.272, "c": 6.965}, "sites": [["Cd", "2b", "1/3", "2/3", 0], [{"S": 0.25, "Se": 0.75}, "2b", "1/3", "2/3", 0.376]], "relaxed_in": "r²SCAN+rVV10", "starting_structure": "one between the relaxed CdS and CdSe, both begun in the structure of CdS, which is a measured one from the Crystallography Open Database"}, "values": {"band_gap_eV": 1.71, "band_gap_with_spin_orbit_eV": 1.61, "gap_type": "direct", "valence_top_at": "Γ", "conduction_bottom_at": "Γ", "bowing_at_this_x_eV": 0.19, "bowing_with_spin_orbit_eV": 0.24, "end_members_gaps_in_this_structure_eV": {"CdS": 2.23, "CdSe": 1.58}, "mixing_energy_meV_per_atom": 2.8, "interaction_parameter_eV_per_shared_site": 0.03, "formation_energy_eV_per_atom": -0.738, "density_g_per_cm3": 5.42, "volume_Å3_per_atom": 27.52, "volume_above_vegards_law_percent": -0.1, "mean_nearest_neighbour_distances_Å": {"Cd–S": 2.55, "Cd–Se": 2.64}}, "ground_state": {"method": "r²SCAN+rVV10", "program": "dft", "energy_above_hull_meV_per_atom": 3}, "notes_on_the_results": {"notes": ["The gap with spin–orbit coupling is HSE06's, less the 0.10 eV that the coupling takes from r²SCAN+rVV10's gap in this cell.", "The structure is the supercell's average, in CdS's symmetry, and the atoms lie up to 0.14 Å from its sites. A learned potential took the relaxation's first steps, and DFT finished it.", "Another structure of this formula, one from Alexandria in space group Pmn2_1, lies 1 meV per atom below the crystal, which counts as a tie, and has nearly the same volume."]}, "run_times": {"this_property": ["r²SCAN+rVV10 single point, 6 runs (4 atoms): from 6 s (486 k-points) to 24 s (176 k-points) on 4 vCPUs, summing to 82 s.", "r²SCAN+rVV10 relaxation, 2 runs (4 atoms, 4 steps): 13 s (108 k-points) and 16 s (144 k-points) on 4 vCPUs.", "r²SCAN+rVV10 relaxation (88 atoms, 2×2×2 k-mesh, 4 steps): 12 min on 16 vCPUs (AMD EPYC).", "r²SCAN+rVV10 single point with band energies, 6 runs (4 atoms): from 4 s (108 k-points, bands at 3 k-points) to 14 s (22 k-points, bands at 1 k-point) on 4 vCPUs, summing to 53 s.", "r²SCAN+rVV10 single point with band energies (88 atoms, 1 k-point, bands at 1 k-point): 2.0 min on 16 vCPUs (AMD EPYC).", "The learned potential PET-MAD, first guess at the structure, which DFT may not use (4 atoms): 13 s on 4 vCPUs (AMD EPYC).", "The learned potential PET-MAD, relaxations of the shaken end members, with the choice of their supercell (88 atoms): 45 s on 4 vCPUs (AMD EPYC).", "HSE06 single point with band energies, 4 runs (4 atoms, bands at 1 k-point): from 12 s (144 k-points) to 32 s (22 k-points) on 16 vCPUs (AMD EPYC), summing to 75 s.", "icet and the learned potential PET-MAD, search for a special quasirandom structure, and its relaxation to start DFT from (88 atoms): 30 s on 4 vCPUs (AMD EPYC).", "r²SCAN+rVV10+SOC single point with band energies, 2 runs (4 atoms, 22 k-points, bands at 1 k-point): 29 to 38 s each on 4 vCPUs (Intel Xeon).", "r²SCAN+rVV10+SOC single point with band energies (88 atoms, 1 k-point, bands at 1 k-point): 21 min on 32 vCPUs (Intel Xeon).", "HSE06 single point with unfolded bands (88 atoms, 1 k-point, bands at 1 k-point): 12 min on 32 vCPUs (AMD EPYC).", "Together these used 22 vCPU-hours.", "Its runs, timed or not, include those on its pure end members."]}}